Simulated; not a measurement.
{"formula": "Mg14ZnVO16", "space_group": "Pmmm", "property": "electronic permittivity and Born charges", "method": {"name": "HSE06 perturbation theory, with the ions held, on the structure from r²SCAN+U (U = 1 eV on V), in its magnetic order", "program": "dft", "known_error": "In our tests of HSE06 on 15 magnetic insulators, beside four in which it gave no value or didn't finish, the electronic permittivity was typically 6% from the measured one, and no crystal's mean error was much over 10%, except in two compounds of Eu, whose values were 20 and 51% too high."}, "notes": ["The indices and the reflectance, at normal incidence, hold well below the gap and above the vibrations, and the polarisability is by Clausius and Mossotti's relation. A single permittivity is a mean over directions, and the single index and the reflectance follow from the mean electronic permittivity. The principal indices are listed lowest first, and the birefringence is their spread.", "Tensors have x along a and y in the plane of a and b, and a Born tensor is that of the atom at its site's listed position, with a row for each direction of the field. An element's sites are numbered in the structure's order.", "The structure's stability wasn't tested in HSE06.", "The remaining notes are on the crystal's structure and ground state.", "In our tests on oxides, the gap in r²SCAN with a U missed measured ones by 0.5 eV on average, and was about as often too wide as too narrow.", "r²SCAN+U can choose the wrong magnetic order, or give one to a crystal that really has none."], "structure": {"cell": {"a": 4.219, "b": 8.438, "c": 8.438}, "sites": [["Mg", "1a", 0, 0, 0], ["Mg", "1c", 0, 0, 0.5], ["Mg", "2o", 0.5, 0.25, 0], ["Mg", "2p", 0.5, 0.2492, 0.5], ["Mg", "2s", 0.5, 0, 0.2499], ["Mg", "2t", 0.5, 0.5, 0.2489], ["Mg", "4u", 0, 0.2496, 0.2494], ["Zn", "1e", 0, 0.5, 0], ["V", "1g", 0, 0.5, 0.5], ["O", "1b", 0.5, 0, 0], ["O", "1d", 0.5, 0, 0.5], ["O", "1f", 0.5, 0.5, 0], ["O", "1h", 0.5, 0.5, 0.5], ["O", "2m", 0, 0.2461, 0], ["O", "2n", 0, 0.2451, 0.5], ["O", "2q", 0, 0, 0.2498], ["O", "2r", 0, 0.5, 0.2473], ["O", "4v", 0.5, 0.2507, 0.25]], "relaxed_in": "r²SCAN+U (U = 1 eV on V)", "starting_structure": "a calculated one from the Materials Project"}, "values": {"electronic_permittivity": 3.17, "refractive_index": 1.78, "principal_refractive_indices": [1.774, 1.781, 1.79], "birefringence": 0.015, "reflectance_below_the_gap": 0.079, "electronic_polarisability_Å3_per_formula_unit": 30.1, "electronic_permittivity_tensor": [[3.2, 0, 0], [0, 3.15, 0], [0, 0, 3.17]], "born_charges_e": [{"site": "Mg1", "mean": 2.03, "tensor": [[1.99, 0, 0], [0, 2.12, 0], [0, 0, 1.99]]}, {"site": "Mg2", "mean": 2.06, "tensor": [[1.99, 0, 0], [0, 2.18, 0], [0, 0, 1.99]]}, {"site": "Mg3", "mean": 2.01, "tensor": [[2.01, 0, 0], [0, 2.01, 0], [0, 0, 2.02]]}, {"site": "Mg4", "mean": 2.02, "tensor": [[2.05, 0, 0], [0, 2.05, 0], [0, 0, 1.96]]}, {"site": "Mg5", "mean": 2.02, "tensor": [[2.0, 0, 0], [0, 2.07, 0], [0, 0, 2.0]]}, {"site": "Mg6", "mean": 2.01, "tensor": [[2.06, 0, 0], [0, 1.91, 0], [0, 0, 2.06]]}, {"site": "Mg7", "mean": 2.02, "tensor": [[1.99, 0, 0], [0, 2.03, 0.05], [0, 0.05, 2.03]]}, {"site": "Zn", "mean": 2.32, "tensor": [[2.36, 0, 0], [0, 2.18, 0], [0, 0, 2.42]]}, {"site": "V", "mean": 1.7, "tensor": [[1.78, 0, 0], [0, 1.57, 0], [0, 0, 1.74]]}, {"site": "O1", "mean": -2.03, "tensor": [[-2.01, 0, 0], [0, -2.09, 0], [0, 0, -2.0]]}, {"site": "O2", "mean": -2.03, "tensor": [[-1.99, 0, 0], [0, -2.11, 0], [0, 0, -1.99]]}, {"site": "O3", "mean": -2.1, "tensor": [[-2.43, 0, 0], [0, -1.87, 0], [0, 0, -1.99]]}, {"site": "O4", "mean": -1.96, "tensor": [[-2.67, 0, 0], [0, -1.57, 0], [0, 0, -1.63]]}, {"site": "O5", "mean": -2.06, "tensor": [[-1.98, 0, 0], [0, -2.21, 0], [0, 0, -2.0]]}, {"site": "O6", "mean": -1.97, "tensor": [[-1.83, 0, 0], [0, -2.29, 0], [0, 0, -1.81]]}, {"site": "O7", "mean": -2.03, "tensor": [[-1.99, 0, 0], [0, -2.1, 0], [0, 0, -2.0]]}, {"site": "O8", "mean": -2.03, "tensor": [[-1.82, 0, 0], [0, -1.72, 0], [0, 0, -2.57]]}, {"site": "O9", "mean": -1.99, "tensor": [[-1.99, 0, 0], [0, -1.99, -0.02], [0, -0.02, -1.99]]}]}, "ground_state": {"method": "r²SCAN+U", "program": "dft", "energy_above_hull_meV_per_atom": 26, "magnetic_order": "antiferromagnetic"}, "run_times": {"this_property": ["HSE06 single point (64 atoms, 16 k-points, spin-polarised): 5.3 min on 16 vCPUs (Intel Xeon).", "HSE06 DFPT permittivity and Born charges with their ground state (64 atoms, 16 k-points, further k-points of its own for the field's response, spin-polarised): 57 min on 32 vCPUs (Intel Xeon).", "Together these used 32 vCPU-hours."]}}